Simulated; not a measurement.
{"formula": "LiNbF6", "space_group": "R-3", "property": "electronic permittivity and Born charges", "method": {"name": "HSE06 perturbation theory, with the ions held, on the structure from r²SCAN", "program": "dft", "known_error": "In our tests of HSE06 on 19 crystals without moments, the electronic permittivity was typically 2% from the measured one, and at worst 35% too low."}, "notes": ["The indices and the reflectance, at normal incidence, hold well below the gap and above the vibrations, and the polarisability is by Clausius and Mossotti's relation. A single permittivity is a mean over directions, and the single index and the reflectance follow from the mean electronic permittivity. The principal indices are listed lowest first, and the birefringence is their spread.", "Tensors have x along a and y in the plane of a and b, and a Born tensor is that of the atom at its site's listed position, with a row for each direction of the field.", "The structure's stability wasn't tested in HSE06.", "The remaining notes are on the crystal's structure and ground state.", "The gap of a halide in r²SCAN is typically 25 to 35% too narrow, by our tests."], "values": {"electronic_permittivity": 2.13, "refractive_index": 1.46, "principal_refractive_indices": [1.46, 1.461, 1.461], "birefringence": 0.001, "reflectance_below_the_gap": 0.035, "electronic_polarisability_Å3_per_formula_unit": 6.97, "electronic_permittivity_tensor": [[2.14, 0, 0], [0, 2.14, 0], [0, 0, 2.13]], "born_charges_e": [{"site": "Li", "mean": 1.33, "tensor": [[1.29, -0.19, 0], [0.19, 1.29, 0], [0, 0, 1.39]]}, {"site": "Nb", "mean": 5.17, "tensor": [[5.2, 0.13, 0], [-0.13, 5.2, 0], [0, 0, 5.1]]}, {"site": "F", "mean": -1.08, "tensor": [[-1.06, -0.47, 0.5], [-0.49, -1.11, 0.5], [0.48, 0.5, -1.08]]}]}, "structure": {"cell": {"a": 5.203, "c": 13.611}, "sites": [["Li", "3a", 0, 0, 0], ["Nb", "3b", 0, 0, 0.5], ["F", "18f", 0.0091, 0.4027, 0.2475]], "relaxed_in": "r²SCAN", "starting_structure": "a calculated one from the Materials Project"}, "ground_state": {"method": "r²SCAN", "program": "dft", "energy_above_hull_meV_per_atom": 0, "magnetic_order": "none"}, "run_times": {"this_property": ["HSE06 single point (8 atoms, 3×3×3 k-mesh): 7 s on 16 vCPUs (AMD EPYC).", "HSE06 DFPT permittivity and Born charges with their ground state (8 atoms, 3×3×3 k-mesh, further k-points of its own for the field's response): 16 s on 16 vCPUs (AMD EPYC).", "Together these used 6.1 vCPU-minutes."]}}